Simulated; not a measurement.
{"formula": "NaBa3IrO6", "space_group": "R-3c", "property": "electric field gradients and quadrupole couplings", "method": {"name": "r²SCAN", "program": "dft", "known_error": "These runs use the DFT code's usual PAW data, as the ground state did."}, "notes": ["The gradients are for atoms at rest. Vzz is the tensor's principal value of largest size. A coupling is the size of eQVzz/h, for the isotope's tabulated quadrupole moment Q (Stone, IAEA, INDC(NDS)-0833, 2021).", "Spin–orbit coupling is left out, which can move the gradients at and beside Ir. In our tests it moved some heavy elements' by next to nothing, and Bi's in Bi₂Se₃ by over half.", "The gradient at Ir depends on how its open d shell is filled, which spin–orbit coupling, left out here, can change. In our tests on four salts of Fe with nearly degenerate d orbitals, the splittings were mostly 1.6 to 3 times too large.", "The remaining notes are on the crystal's structure and ground state.", "The magnetic orders were compared without spin–orbit coupling, which is strong on Ir, and can change which is lowest.", "r²SCAN can choose the wrong magnetic order, or give one to a crystal that really has none."], "caution": "The crystal's structure or ground state is in some doubt; see the notes after the results.", "structure": {"cell": {"a": 10.143, "c": 11.9}, "sites": [["Na", "6a", 0, 0, 0.25], ["Ba", "18e", 0.3562, 0, 0.25], ["Ir", "6b", 0, 0, 0], ["O", "36f", 0.0169, 0.167, 0.4008]], "relaxed_in": "r²SCAN", "starting_structure": "a measured one from the Crystallography Open Database"}, "values": {"sites": {"Na": {"Vzz_1e21_V_per_m2": -1.79, "asymmetry": 0.19, "isotope": "23Na", "quadrupole_coupling_size_MHz": 4.49, "highest_NQR_line_MHz": 2.26}, "Ba": {"Vzz_1e21_V_per_m2": -13.6, "asymmetry": 0.74, "isotope": "137Ba", "quadrupole_coupling_size_MHz": 77.5, "highest_NQR_line_MHz": 42.2}, "Ir": {"Vzz_1e21_V_per_m2": 23.5, "asymmetry": 0.15, "isotope": "191Ir", "quadrupole_coupling_size_MHz": 464, "highest_NQR_line_MHz": 233}, "O": {"Vzz_1e21_V_per_m2": 9.09, "asymmetry": 0.44, "isotope": "17O", "quadrupole_coupling_size_MHz": 5.63, "highest_NQR_line_MHz": 1.63}}}, "ground_state": {"method": "r²SCAN", "program": "dft", "energy_above_hull_meV_per_atom": 0, "magnetic_order": "antiferromagnetic"}, "notes_on_the_results": {"notes": ["Among the atoms of Ir, Vzz lies along 2 different directions.", "By Löwdin's projections in the DFT code, Ir's d orbitals hold 6.80 electrons, and dxy + dx²−y² − (dxz + dyz)/2 − dz² is +0.48, with z along the axis of Vzz. These counts move charge from anions to cations, so they compare only between sites with like neighbours, and to about 0.03 electron. A positive imbalance makes Vzz more positive, but uneven p orbitals, which aren't counted, often outweigh it.", "The gradient at Ir is less sure than the known error says.", "The gradients are those of the magnetic state, whose order, uneven filling of the orbitals or slight distortion can give a site a gradient or an asymmetry that the structure's symmetry forbids. Where it makes a site's atoms differ, the largest is given. Vzz runs from −13.6 to −10.9 at Ba and from +6.46 to +9.09 at O. An NQR line leaves out the hyperfine field of that order, which would split it.", "The remaining notes are on the crystal's structure and ground state.", "In its magnetic order, a distortion strains the crystal by up to 0.8% and shifts atoms by up to 0.05 Å, which is averaged out in the structure that is given.", "The ground state's band edges weren't searched for again with spin–orbit coupling, so its gap with that may be too wide.", "Without a U, the gap in r²SCAN of a compound with moments on an open d shell can be several times too narrow.", "By the formula's charges, its Ir has four 5d electrons, and in an octahedron spin–orbit coupling usually leaves such an ion with no moment (J = 0). So the real crystal may well have no moments on Ir, and no order of them. In our tests K₂OsBr₆ and Ba₂YIrO₆ kept their moments even with the coupling, though both are really non-magnetic (Warzanowski et al., doi:10.1103/PhysRevB.108.125120, 2023; and Hammerath et al., arXiv:1707.06027, 2017)."]}, "run_times": {"this_property": ["r²SCAN single point with electric field gradients (88 atoms, 32 k-points, spin-polarised): 5.2 min on 16 vCPUs (Intel Xeon).", "r²SCAN single point (88 atoms, 32 k-points, spin-polarised): 14 min on 16 vCPUs (AMD EPYC).", "Together these used 5.2 vCPU-hours."]}}